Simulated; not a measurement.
{"molecule": "Ag(CO)", "what": "The cross section and rate for the ionisation of carbonylsilver by electrons, with its polarisability, in the gas", "formula": "CAgO", "ligands": {"CO": "carbonyl"}, "about": "Each species is calculated as one molecule in vacuum, in its lowest form found. Molecules are chosen to fill series, and some have never been made.", "series": ["The ions of M(CO), in the gas", "The ions of AgL (L neutral), in the gas"], "method": {"structure": "The lowest form found of the neutral, a doublet, from starts that the learned potential OrbMol-v2 proposed. It was relaxed in ωB97X-D3(BJ), in PySCF.", "cross_section": "The binary-encounter-Bethe (BEB) model of Kim and Rudd (Phys. Rev. A 50, 3954), a formula with no fitted constant, on the binding and kinetic energies of Hartree–Fock orbitals from PySCF 2.15.1. Those are in def2-TZVP. The level with the largest share (98%) of the orbital that ωB97X-D3(BJ)'s ion lacks is moved to ωB97M-V's vertical ionisation energy, as is any that lies above that, and the others keep Hartree–Fock's energies, which are often too deep. The rates depend strongly on those levels, so they're rougher than the peak. It's the total over all the ions that a collision gives, but leaves out excitation followed by autoionisation. Orbitals of like energies are listed together. Atoms beyond Ne have that basis uncontracted, and SBKJC core potentials, after Huo and Kim (Chem. Phys. Lett. 319, 576). Ionisation from those cores is left out.", "on_G₀W₀'s_levels": "The same sum, on ωB97X-D3(BJ)'s orbitals in that basis, with their binding energies from PySCF's G₀W₀ (density-fitted, by analytic continuation), and with no level moved. Each estimates a band of the photoelectron spectrum, without spin–orbit coupling, though beyond about 20 eV a real band often breaks up into satellites. Levels that DFT puts deeper than 40 eV only keep DFT's energies, and are marked so. A level's make-up is Löwdin's, in the free atoms' orbitals. Each spin has levels of its own, which only roughly stand for the ion's multiplets.", "dipole_and_polarisability": "ωB97M-V without its VV10 term, in PySCF, with all electrons in x2c-TZVPPall and diffuse functions. The polarisability is the electronic part alone, from the dipole in small static fields."}, "checks_against_measurements": ["On 1 measured peak cross section of a transition metal's compound, BEB on Hartree–Fock's levels is off by 0.30 Å² (2.0%), but that is too few to judge. BEB on G₀W₀'s levels is off by 9.7%.", "The rates, and the cross sections away from the peak, aren't checked.", "On 23 measured first photoelectron bands of transition metals' compounds (mostly closed shells), G₀W₀ is off by a mean of 0.25 eV (2.6%) and at most 0.7 eV, which passes the limit of 5% that was set beforehand. Their deeper levels aren't checked.", "On 16 measured polarisabilities (of hydrides, halides, three metallocenes and OsO4), ωB97M-V is off by a mean of 0.31 Å³ (3.6%), which passes the limit of 6% that was set beforehand, as do its trends. It had no case like this one, so this counts as unchecked."], "vertical_ionisation_energy_eV": {"ωB97M-V": 6.79, "PBE0-D3(BJ)": 7.16, "r²SCAN-D4": 7.33, "B2GP-PLYP-D3(BJ)": 7.05, "CCSD(T)": 7.03}, "Hartree–Fock_orbitals_[binding_eV,kinetic_eV,electrons]": [[6.1, 11.5, 1, "moved to the ionisation energy"], [13.6, 88.7, 2], [14.0, 93.0, 8], [16.2, 47.0, 2], [17.8, 53.8, 4], [22.3, 71.9, 2], [41.8, 78.5, 2], [74.4, 75.6, 6], [116.1, 50.6, 2], [309.6, 436.3, 2], [562.7, 794.4, 2]], "BEB_cross_section_Å²": {"8 eV": 0.358, "10 eV": 0.907, "12 eV": 1.33, "15 eV": 1.93, "20 eV": 3.33, "30 eV": 5.49, "50 eV": 7.27, "70 eV": 7.76, "100 eV": 7.74, "200 eV": 6.55, "500 eV": 4.12, "1000 eV": 2.58}, "its_peak": {"eV": 83, "Å²": 7.81}, "BEB_rate_coefficient_for_Maxwellian_electrons_m³_per_s": {"kT = 2 eV": {"value": 9.2e-16, "with_the_methods'_highest_and_lowest_ionisation_energies": [6.2e-16, 9.2e-16]}, "kT = 3 eV": {"value": 4e-15, "with_the_methods'_highest_and_lowest_ionisation_energies": [3e-15, 4e-15]}, "kT = 5 eV": {"value": 1.6e-14, "with_the_methods'_highest_and_lowest_ionisation_energies": [1.3e-14, 1.6e-14]}, "kT = 10 eV": {"value": 6.2e-14, "with_the_methods'_highest_and_lowest_ionisation_energies": [5.7e-14, 6.2e-14]}}, "on_G₀W₀'s_levels": {"G₀W₀_levels_[binding_eV,kinetic_eV,electrons,make-up]": [[6.8, 15.5, 1, "83% Ag 5s"], [11.7, 89.3, 2, "90% Ag 4d"], [12.0, 91.7, 8, "100% Ag 4d"], [14.3, 45.9, 2, "43% C 2s, 30% C 2p"], [16.8, 55.0, 4, "70% O 2p, 27% C 2p"], [19.7, 72.6, 2, "63% O 2p, 21% O 2s"], [35.7, 79.7, 2, "58% O 2s"], [64.7, 76.1, 6, "100% Ag 4p", "DFT's"], [102.5, 51.5, 2, "100% Ag 4s", "DFT's"], [283.0, 435.4, 2, "100% C 1s", "DFT's"], [525.9, 793.7, 2, "100% O 1s", "DFT's"]], "BEB_cross_section_Å²": {"8 eV": 0.302, "10 eV": 0.783, "12 eV": 1.19, "15 eV": 2.27, "20 eV": 4.06, "30 eV": 6.57, "50 eV": 8.6, "70 eV": 9.13, "100 eV": 9.08, "200 eV": 7.63, "500 eV": 4.76, "1000 eV": 2.96}, "its_peak": {"eV": 81, "Å²": 9.18}, "BEB_rate_coefficient_for_Maxwellian_electrons_m³_per_s": {"kT = 2 eV": 8.6e-16, "kT = 3 eV": 4.1e-15, "kT = 5 eV": 1.8e-14, "kT = 10 eV": 7.3e-14}, "agreement": "Its first level, at 6.82 eV, is within 1% of ωB97M-V's vertical ionisation energy. Its peak is 18% above that on Hartree–Fock's levels, and its rate at kT = 3 eV is 2% above theirs."}, "in_ωB97M-V": {"dipole_moment_D": 0.69, "mean_polarisability_Å³": 11.9}, "atoms_in_ωB97X-D3(BJ)_Å": "Ag 0.000 0.000 0.000; C -1.889 -1.504 -1.135; O -2.169 -2.550 -0.816", "run_times": ["ωB97X-D3(BJ) relaxations of a neutral species, with its vibrations, and its single points in four functionals and with spin–orbit coupling, and its ions at that structure, its Hartree–Fock orbitals and its dipole in small fields, in PySCF (3 atoms): 250 s on 4 vCPUs (AMD EPYC).", "ωB97X-D3(BJ) single points of a neutral and its cation, with the neutral's Hartree–Fock orbitals and G0W0 levels, in PySCF (3 atoms): 24 s on 4 vCPUs (AMD EPYC)."]}